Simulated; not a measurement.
{"fragment": "Al(CH3CH(CH2)CH3)3", "formula": "AlC12H27", "covered_by": "Al*, 24 in the cell, or 14.9 a nm²", "abbreviations": {"CH3CH(CH2)CH3": "isobutyl, C4H9"}, "face": "RuAl(100)", "about": "Part of a network of reactions for the thermal atomic layer deposition of RuAl on itself. The slab was cut from the crystal at rev-vdW-DF2's lattice (a = 2.993 Å), and is 8.8 Å thick, with its lowest 57% of atoms held and Al outermost. In rev-vdW-DF2 it had the lowest surface energy of 8 endings of 5 low-index faces that aren't polar, each in its smallest cell, at chemical potentials midway between those of the film's equilibria with its two neighbouring solids. In rev-vdW-DF2's tests of this slab with Cl, CO and an adatom, a finer k-mesh than the energies' moved an energy of adsorption by up to 0.02 eV (0.9%), a wider cell (where the site was the same) by 0.02 eV (0.9%), and more held layers by 0.02 eV (1.2%), where the percentages are of those energies' mean size.", "method": "Plane-wave PAW DFT in our DFT code. rev-vdW-DF2 made the structures and vibrations, from starts that learned potentials proposed, and r²SCAN+rVV10, optB88-vdW and RPBE are single points on those structures. optB88-vdW is close kin to rev-vdW-DF2, so their agreement shows little. RPBE has no dispersion, so it binds large fragments too weakly, to the slab and to each other. A star marks what is adsorbed. Energies are electronic, with no zero-point energy unless they say so. PET-MAD ran with D3 dispersion. The slab is Al72Ru54, with its lowest 72 atoms held, in a cell of 1.61 nm² by 30 Å, with a dipole correction. Its k-mesh is 2×2 shifted for structures and 3×3 for energies, which are extrapolated from a Gaussian smearing of 0.2 eV. Each energy had a search for lower electronic states. rev-vdW-DF2's also tested for a magnet, and the other methods have spin only where it found one. In a bond or a structure the slab's atoms are marked (s) and the layer's (l), and z is from the slab's highest atom under the layer alone. Atoms count as bonded within 1.22 times the sum of their covalent radii plus 0.1 Å, and hollows of different stacking aren't told apart. Wavenumbers are with the slab held still, so by the reduced mass the stretch of a bond to one of its atoms is too low, by up to about half where that atom is much the lighter. The layer is held still too, so the stretch of a heavy atom's bond to one of its light atoms can be several times too low. The layer serves as the surface. Its atoms stay near their places in the lowest arrangement found in which all touch the slab, and none of the slab's moves by over about 1.8 Å. Each energy is taken against that layer alone. Whatever the equation names is added to the whole layer. Whether such a layer would form, or last at a process's temperature, isn't tested here.", "the_layer_alone_in_rev-vdW-DF2": {"copies_by_their_bonds": {"Al to 4 Al and 1 Ru": 12, "Al to 4 Al": 6, "no bond to the slab": 6}, "contacts_of_bonding_length_between_copies": {"Al–Al": 60}}, "known_errors": ["Against 9 binding energies of H, O and small molecules on Ru, Rh and Ir, derived from measurements, the mean absolute error was 0.33 eV (29% of the mean size) in rev-vdW-DF2, 0.49 (43%) in r²SCAN+rVV10, 0.33 (29%) in optB88-vdW and 0.29 (25%) in RPBE. In rev-vdW-DF2, all of them were too strong. RPBE's error is mostly that of NH₃ and two alkanes, which it binds too weakly or not at all. In rev-vdW-DF2, 7 differences between them of over 0.2 eV (0.61 on average) were 25% off, and 100% had the right sign. So rev-vdW-DF2 missed our pass mark (0.2 eV and 25%, with differences under 50% off and 85% right in sign). Trends between faces are barely tested. No measured case had a halogen, a precursor or a large ligand, or was on Mo or a compound.", "In all 26 whole reactions that were checked against tabulated enthalpies (of metal halides, carbonyls and RuO₄), all four methods put the way from the gaseous precursor to the film too far uphill, by a mean 1.6 to 1.9 eV a molecule (47% to 57% of the mean size). Their spread doesn't show this error, and how it's shared among the steps is unknown.", "That check is of clean faces. Among spectators only two values were checked, water's binding among O on Ru and CO's barrier to burning among O on Rh (with 0.44 of a layer, against the measured 0.5), and the mean absolute error was 0.18 eV (20% of the mean size) in rev-vdW-DF2, 0.33 (37%) in r²SCAN+rVV10, 0.18 (21%) in optB88-vdW and 0.27 (30%) in RPBE. These are too few for a pass.", "A lower arrangement may exist. A fragment that is no step's reactant has seldom had such a start.", "Of 161 random states and tops on covered faces, a search twice as long from another seed found one lower by over 0.1 eV for 29 (18%), by 1.12 eV at most, and only a higher one for 25. It found one for 1 of the 2 that had none.", "In 14 random cases with no spin in the narrower cells, VASP's r²SCAN+rVV10 gave the saddles' heights over their two ends within 0.008 eV of this program's on average (1.0% of their mean size), and 0.04 eV at worst."], "search": "The learned potential PET-MAD relaxed 112 starts, and then 96 changes to the lowest. The starts brought the free molecule down onto the layer, and as that could bond its centre to the surface, 72 more were docked. Another learned potential relaxed the lowest again, with more starts. DFT relaxed 4 of the proposed structures.", "reaction": "Al(CH3CH(CH2)CH3)3(g) → Al(CH3CH(CH2)CH3)3*", "its_energy_eV": {"covered": {"rev-vdW-DF2": -1.2, "r²SCAN+rVV10": -1.16, "optB88-vdW": -1.38, "RPBE": 0.44, "range": "1.82 eV, 174% of their mean size (0.22 eV without RPBE)", "signs": "differ, but only by RPBE's"}, "clean": {"rev-vdW-DF2": -1.69, "r²SCAN+rVV10": -1.83, "optB88-vdW": -1.78, "RPBE": 0.21}}, "rise_from_the_clean_face_eV": {"rev-vdW-DF2": 0.49, "r²SCAN+rVV10": 0.67, "optB88-vdW": 0.4, "RPBE": 0.23, "range": "0.44 eV, 98% of their mean size (0.27 eV without RPBE)", "signs": "agree"}, "in_rev-vdW-DF2": {"bonded": "Al to 2 Al", "bonded_on_the_clean_face": "Al to 4 Al and 1 Ru; C to 1 Al (×2); H to 1 Al", "bonds_to_the_slab_Å": {"Al1–Al(l)": [2.92, 3.1]}, "own_bonds_Å": {"Al1–C2": 2.02, "C2–C5": 1.54, "C5–C7": 1.53, "C5–C11": 1.53, "Al1–C15": 2.02, "C15–C18": 1.54, "C18–C20": 1.53, "C18–C24": 1.53, "Al1–C28": 2.02, "C28–C31": 1.53, "C31–C33": 1.53, "C31–C37": 1.53}, "bader_charge_e": -0.27, "bader_charges_e": {"Al1": 2.06, "C2": -0.66, "C5": 0.08, "C7": 0.01, "C11": 0.02, "C15": -0.66, "C18": 0.08, "C20": 0.02, "C24": 0.02, "C28": -0.65, "C31": 0.08, "C33": 0.02, "C37": 0.01}, "work_function_eV": {"the_layer_alone": 4.27, "with_it": 4.33}, "wavenumbers_cm-1": "30 31 41 55 58 59 69 73 80 80 88 92 109 120 144 182 188 211 230 235 238 247 263 269 286 336 343 371 373 388 407 415 424 537 568 582 626 638 652 801 803 806 888 889 892 926 928 933 935 936 937 978 987 999 1034 1046 1049 1132 1136 1139 1149 1151 1153 1181 1183 1186 1282 1286 1290 1291 1292 1298 1338 1340 1341 1358 1359 1360 1378 1381 1385 1422 1423 1424 1430 1430 1432 1440 1441 1446 1447 1448 1449 2791 2802 2803 2828 2858 2865 2900 2902 2907 2908 2912 2916 2916 2926 2927 2958 2964 2967 2971 2974 2977 2980 2982 2987 2989 2993 3001", "structure_Å": "Al1 0.00 0.00 5.62; C2 -1.78 -0.85 6.08; H3 -1.67 -1.95 6.12; H4 -1.85 -0.54 7.15; C5 -3.11 -0.49 5.39; H6 -3.01 -0.74 4.31; C7 -3.45 1.00 5.47; H8 -3.51 1.33 6.52; H9 -4.43 1.20 5.00; H10 -2.70 1.62 4.96; C11 -4.27 -1.34 5.93; H12 -4.05 -2.41 5.83; H13 -4.44 -1.12 7.00; H14 -5.21 -1.13 5.39; C15 1.67 -0.84 6.37; H16 2.44 -0.05 6.36; H17 1.46 -1.03 7.45; C18 2.28 -2.13 5.78; H19 2.38 -1.99 4.68; C20 3.70 -2.39 6.31; H21 4.14 -3.29 5.84; H22 3.68 -2.55 7.40; H23 4.36 -1.54 6.10; C24 1.38 -3.34 6.00; H25 1.26 -3.53 7.08; H26 1.81 -4.25 5.55; H27 0.38 -3.20 5.58; C28 -0.07 2.02 5.56; H29 -0.91 2.30 6.23; H30 -0.39 2.36 4.56; C31 1.17 2.81 6.01; H32 2.07 2.38 5.51; C33 1.39 2.69 7.52; H34 1.48 1.64 7.84; H35 2.31 3.21 7.84; H36 0.54 3.14 8.07; C37 1.09 4.29 5.60; H38 1.99 4.85 5.91; H39 1.00 4.38 4.50; H40 0.21 4.77 6.05; Al(l) 1.52 0.23 3.14; Al(l) -0.56 -1.82 3.18"}, "notes": ["Al(CH3CH(CH2)CH3)3* is bound differently on the clean face (Al to 4 Al and 1 Ru; C to 1 Al (×2); H to 1 Al), so the two faces' values are of unlike states."], "doubts": ["Some of these results are doubtful; see the notes after them."], "notes_on_the_results": {"doubts": ["In rev-vdW-DF2 1 of 4 starts of Al(CH3CH(CH2)CH3)3* didn't stay as they were. The lowest of those became Al(CH3CH(CH2)CH3)2* + CH3CH(CH2)CH3*, 0.82 eV below the given state, which may be short-lived.", "The layer itself may not last. In rev-vdW-DF2 a structure of it in which a copy rose out of contact with the slab lay 0.27 eV lower, and was set aside."]}, "run_times": ["a search for a fragment's layers with the learned potential PET-MAD (162 atoms): 1,801 s on 16 vCPUs (AMD EPYC).", "anneals by molecular dynamics, and relaxations with a learned potential, and not DFT (150 atoms): 136 s on one shared H100.", "relaxations with a learned potential, and not DFT, 2 runs (150 to 190 atoms): 1 to 55 s each on one shared H100.", "rev-vdW-DF2 relaxation of a slab in our DFT code, 8 runs (150 to 190 atoms): 68 to 1,634 s each on 16 vCPUs (AMD EPYC, Intel Xeon).", "rev-vdW-DF2 single point on a slab in our DFT code, with a search for lower electronic states, 5 runs (150 to 190 atoms): 82 to 552 s each on 16 vCPUs (AMD EPYC, Intel Xeon).", "a search for a fragment's poses with the learned potential PET-MAD (190 atoms): 3,241 s on 16 vCPUs (Intel Xeon).", "r²SCAN+rVV10 single point on a slab in our DFT code, with a search for lower electronic states, 2 runs (150 to 190 atoms): 411 to 655 s each on 16 vCPUs (AMD EPYC, Intel Xeon).", "optB88-vdW single point on a slab in our DFT code, with a search for lower electronic states, 2 runs (150 to 190 atoms): 132 to 145 s each on 16 vCPUs (AMD EPYC, Intel Xeon).", "RPBE single point on a slab in our DFT code, with a search for lower electronic states, 2 runs (150 to 190 atoms): 90 to 124 s each on 16 vCPUs (AMD EPYC, Intel Xeon).", "rev-vdW-DF2 force constants of an adsorbate by finite differences in our DFT code, 7 runs (190 atoms): 994 to 2,573 s each on 16 vCPUs (AMD EPYC, Intel Xeon)."]}